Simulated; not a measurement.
{"formula": "TiTa2Ru3", "space_group": "P4/mmm", "property": "Bader charges", "method": {"name": "r²SCAN, with Bader's analysis of the density", "program": "our DFT code", "known_error": "In our tests on over 100 crystals, our DFT code's and VASP's mean charges of an element differed by 0.01 e in the median, and by about 0.3 e at most, in perchlorates, where our DFT code's match a calculation with all the electrons."}, "notes": ["Sites are numbered by element in the order of the structure's list, and are given only where an element's atoms differ by 0.05 e or more.", "A Bader charge is not an oxidation state: in a salt it's usually smaller, and in an alloy it also counts how the atoms share the space.", "Our own script averages the atoms' charges, and gives any maximum of the density on a bond between two like atoms of a non-metal or metalloid to those atoms.", "Electrons between the atoms, as in an electride, count as an atom's unless the density has a maximum there.", "The values leave out spin–orbit coupling."], "caution": "The crystal's structure or ground state is in some doubt; see the notes after the results.", "structure": {"cell": {"a": 3.068, "c": 9.721}, "sites": [["Ti", "1a", 0, 0, 0], ["Ta", "2g", 0, 0, 0.3277], ["Ru", "1d", 0.5, 0.5, 0.5], ["Ru", "2h", 0.5, 0.5, 0.1576]], "relaxed_in": "r²SCAN", "starting_structure": "a calculated one from the Alexandria database"}, "values": {"mean_charges_e": {"Ti": 1.45, "Ta": 1.19, "Ru": -1.27}, "charges_of_unlike_sites_e": {"Ru1": -1.19, "Ru2": -1.32}, "mean_basin_volumes_Å3": {"Ti": 9.1, "Ta": 13.5, "Ru": 18.5}}, "ground_state": {"method": "r²SCAN", "program": "our DFT code", "energy_above_hull_meV_per_atom": 53, "magnetic_order": "antiferromagnetic", "kind_of_order_is_decided_in_this_method": false}, "notes_on_the_results": {"notes": ["The remaining notes are on the crystal's structure and ground state.", "The magnetic order is undecided, since the lowest states are too close to rank with confidence. DFT often gives a metal weak moments that the real one lacks, so this one's may not be real."]}, "run_times": {"this_property": ["Our DFT code, r²SCAN single point with Bader charges (12 atoms, 512 k-points, spin-polarised): 35 s on 16 vCPUs (AMD EPYC)."]}}